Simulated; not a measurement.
{"formula": "NiB2O4", "space_group": "I-42d", "property": "relaxed structure and formation energy", "method": {"name": "r²SCAN+U (U = 2.4 eV on Ni)", "program": "dft", "known_error": "On oxides and halides with a U in our tests, it missed measured formation enthalpies by 0.03 eV per atom and volumes by 1% on average. Its competing phases and elements may have used any of our builds. Put on one zero, their energies agreed within 0.13 meV per atom in nine of ten, but about one magnetic run in fifty ended in another state."}, "notes": ["A learned potential took the relaxation's first steps, and DFT finished it. No distortion of lower symmetry was looked for, except any that an order of spins or orbitals brings, so the crystal may be unstable against one.", "The hull is built from a list of measured and predicted phases of these elements, in the same method. Most of those were relaxed by a learned potential and then loosely by DFT, which in a few left the potential's cell as it was.", "The energies of the metals with a U, and of O₂, F₂ and Cl₂, each have a shift that is fitted to measured formation enthalpies.", "A label such as Ni1 counts that element's sites, in the structure's order.", "The formation energy is relative to Ni's fitted energy, α-rhombohedral B and O₂'s fitted energy.", "In our tests on oxides of divalent Mn or Ni, the gap in r²SCAN with a U was mostly too narrow, by up to 1.8 eV.", "r²SCAN+U can choose the wrong magnetic order, or give one to a crystal that really has none."], "caution": "Some of these results are doubtful; see the notes after them.", "values": {"formation_energy_eV_per_atom": -2.227, "energy_above_hull_meV_per_atom": 31, "band_gap_eV": 1.92, "gap_is_direct": false, "least_direct_gap_eV": 2.14, "density_g_per_cm3": 3.79, "volume_Å3_per_atom": 9.02, "magnetic_order": "ferrimagnetic", "kind_of_order_is_decided_in_this_method": false, "net_moment_μB_per_formula_unit": 1.33, "dimensions_of_bonding": 3, "is_polar": false, "nearest_neighbours_Å": {"B–O": 1.45, "Ni–O": 1.94}, "neighbours": {"Ni1": "4 O at 2.02 Å [NiO₄ square]", "Ni2": "4 O (2 at 1.94 and 2 at 2.01 Å) [NiO₄ square]", "B1 and B2": "4 O at 1.45 to 1.48 Å", "O1, O2, O3 and O4": "2 B at 1.45 to 1.48 Å (114 to 123° apart) and 1 Ni at 1.94 to 2.02 Å"}, "shortest_distances_of_other_pairs_Å": {"Ni–Ni": 3.71}, "lowest_mixture_of_other_formulas": [{"formula": "NiB4O7", "space_group": "P6_522", "share_of_atoms": 0.686, "formation_energy_eV_per_atom": -2.418, "structure_is_from": "OQMD"}, {"formula": "Ni3(BO3)2", "space_group": "Pnnm", "share_of_atoms": 0.314, "formation_energy_eV_per_atom": -1.901, "structure_is_from": "the Materials Project"}], "energy_above_that_mixture_meV_per_atom": 28}, "structure": {"cell": {"a": 11.58, "c": 5.653}, "sites": [["Ni", "4a", 0, 0, 0], ["Ni", "8d", 0.418, 0.25, 0.125], ["B", "8d", 0.9994, 0.25, 0.125], ["B", "16e", 0.1486, 0.6851, 0.4468], ["O", "8d", 0.2508, 0.25, 0.125], ["O", "8d", 0.5859, 0.25, 0.125], ["O", "16e", 0.0696, 0.6604, 0.2462], ["O", "16e", 0.0732, 0.1861, 0.2945]], "relaxed_in": "r²SCAN+U (U = 2.4 eV on Ni)", "before_relaxation": {"source": "a calculated one from the Open Quantum Materials Database", "space_group": "I-42d", "cell": {"a": 11.525, "c": 5.601}, "sites": [["Ni", "4a", 0, 0, 0], ["Ni", "8d", 0.4178, 0.25, 0.125], ["B", "8d", 0.9986, 0.25, 0.125], ["B", "16e", 0.1484, 0.6846, 0.4471], ["O", "8d", 0.2512, 0.25, 0.125], ["O", "8d", 0.5845, 0.25, 0.125], ["O", "16e", 0.0705, 0.6588, 0.2432], ["O", "16e", 0.0724, 0.1858, 0.2976]]}}, "notes_on_the_results": {"notes": ["Through its 4 O, each Ni shares corners with 8 B. Through its 4 O, each B shares corners with 4 Ni and 4 B (B–O–B 114 to 123°).", "The crystal lies 31 meV per atom above another structure of this formula, a measured one (COD 1510786) in space group C2/c. That structure has a formation energy of −2.258 eV per atom and 7.7 Å³ per atom, and is listed with 14 atoms in its primitive cell. On its own mesh of k-points, that structure's gap is 3.8 eV in r²SCAN+U (a full calculation may find another magnetic order, and a gap that differs by about 1 eV).", "The magnetic order is undecided, since the lowest states are too close to rank with confidence.", "The gap depends on the order: in r²SCAN+U and on the same k-points, another state, with opposed spins and no net moment, has a gap that is 0.23 eV wider.", "Occupations of the d shells' natural orbitals, out of 1 for each spin, with U = 2.4 eV on Ni: Ni1, majority 1.00 × 4, 0.99 and minority 1.00 × 3, 0.18, 0.05; Ni2, majority 1.00 × 4, 0.98 and minority 1.00 × 3, 0.19, 0.04.", "The electrons with a U may settle in several states, and this is the lowest that a search found in this cell.", "The band gap runs from the top of the valence bands at a point near k = (1, 0, 0.21) in the majority spin to the bottom of the conduction bands at Γ in the other. The least direct gap within one spin lies at a point near k = (1, 0, 0.2). Here k is in the reciprocal axes of the conventional cell."]}, "run_times": {"relaxation_and_ground_state": ["The learned potential PET-OMat, first guess at the structure, which DFT may not use (42 atoms): 14 s on 4 vCPUs (AMD EPYC).", "r²SCAN+U single point, 13 runs (42 atoms, 24 k-points): from 16 s (light settings) to 2.6 min (spin-polarised) on 4 vCPUs (AMD EPYC), summing to 11 min.", "r²SCAN+U single point, 15 runs: from 13 s (42 atoms, 24 k-points, spin-polarised, light settings) to 2.2 min (42 atoms, 160 k-points, spin-polarised) on 16 vCPUs (AMD EPYC), summing to 8.3 min.", "r²SCAN+U search for the lowest filling of the orbitals, 2 runs (42 atoms, 3×3×3 k-mesh, spin-polarised, light settings): 19 s to 18 min each on 16 vCPUs (AMD EPYC).", "r²SCAN+U relaxation, 2 runs (42 atoms, 24 k-points): 15 s (6 steps) and 23 s (spin-polarised, 5 steps) on 16 vCPUs (AMD EPYC).", "r²SCAN+U single point with band energies, 2 runs (42 atoms, 160 k-points, spin-polarised): 61 s (bands at 10 k-points) and 78 s (bands at 37 k-points) on 16 vCPUs (AMD EPYC).", "Together these used 8.7 vCPU-hours."]}}